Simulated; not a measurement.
{"formula": "C13H14BN3O", "space_group": "P1", "property": "electric field gradients and quadrupole couplings", "method": {"name": "r²SCAN+rVV10", "program": "dft", "known_error": "In our tests on 74 crystals, 83 quadrupole couplings of various elements lay typically 10% from the measured ones, and within 25% four times in five, though small ones can be far off."}, "notes": ["The gradients are for atoms at rest. Vzz is the tensor's principal value of largest size. A coupling is the size of eQVzz/h, for the isotope's tabulated quadrupole moment Q (Stone, IAEA, INDC(NDS)-0833, 2021). A site's number counts its element's sites in the structure's order.", "Our tests had no ²H, and no ¹⁴N in a molecule. Where water or a CH₃, NH₃ or NH₄ group turns, a measured coupling is an average, and can be far smaller.", "The remaining notes are on the crystal's structure and ground state.", "In a crystal of molecules, the gap in r²SCAN+rVV10 was typically 35 to 45% narrower than by G₀W₀ in our tests."], "values": {"sites": {"C1": {"Vzz_1e21_V_per_m2": 1.0, "asymmetry": 0.22}, "C2": {"Vzz_1e21_V_per_m2": 3.83, "asymmetry": 0.24}, "C3": {"Vzz_1e21_V_per_m2": 3.83, "asymmetry": 0.41}, "C4": {"Vzz_1e21_V_per_m2": 2.86, "asymmetry": 0.24}, "C5": {"Vzz_1e21_V_per_m2": 2.3, "asymmetry": 0.61}, "C6": {"Vzz_1e21_V_per_m2": 3.96, "asymmetry": 0.34}, "C7": {"Vzz_1e21_V_per_m2": 3.75, "asymmetry": 0.39}, "C8": {"Vzz_1e21_V_per_m2": 3.02, "asymmetry": 0.18}, "C9": {"Vzz_1e21_V_per_m2": 3.01, "asymmetry": 0.1}, "C10": {"Vzz_1e21_V_per_m2": 3.49, "asymmetry": 0.1}, "C11": {"Vzz_1e21_V_per_m2": 3.18, "asymmetry": 0.08}, "C12": {"Vzz_1e21_V_per_m2": -5.27, "asymmetry": 0.03}, "C13": {"Vzz_1e21_V_per_m2": -5.09, "asymmetry": 0.01}, "H1": {"Vzz_1e21_V_per_m2": 2.85, "asymmetry": 0.07, "isotope": "2H", "quadrupole_coupling_size_MHz": 0.197, "highest_NQR_line_MHz": 0.151}, "H2": {"Vzz_1e21_V_per_m2": 2.61, "asymmetry": 0.06, "isotope": "2H", "quadrupole_coupling_size_MHz": 0.18, "highest_NQR_line_MHz": 0.138}, "H3": {"Vzz_1e21_V_per_m2": 2.7, "asymmetry": 0.04, "isotope": "2H", "quadrupole_coupling_size_MHz": 0.186, "highest_NQR_line_MHz": 0.141}, "H4": {"Vzz_1e21_V_per_m2": 2.7, "asymmetry": 0.06, "isotope": "2H", "quadrupole_coupling_size_MHz": 0.187, "highest_NQR_line_MHz": 0.143}, "H5": {"Vzz_1e21_V_per_m2": 2.87, "asymmetry": 0.05, "isotope": "2H", "quadrupole_coupling_size_MHz": 0.198, "highest_NQR_line_MHz": 0.151}, "H6": {"Vzz_1e21_V_per_m2": 2.87, "asymmetry": 0.05, "isotope": "2H", "quadrupole_coupling_size_MHz": 0.198, "highest_NQR_line_MHz": 0.151}, "H7": {"Vzz_1e21_V_per_m2": 2.78, "asymmetry": 0.05, "isotope": "2H", "quadrupole_coupling_size_MHz": 0.192, "highest_NQR_line_MHz": 0.146}, "H8": {"Vzz_1e21_V_per_m2": 2.8, "asymmetry": 0.06, "isotope": "2H", "quadrupole_coupling_size_MHz": 0.193, "highest_NQR_line_MHz": 0.148}, "H9": {"Vzz_1e21_V_per_m2": 2.8, "asymmetry": 0.07, "isotope": "2H", "quadrupole_coupling_size_MHz": 0.193, "highest_NQR_line_MHz": 0.148}, "H10": {"Vzz_1e21_V_per_m2": 2.77, "asymmetry": 0.04, "isotope": "2H", "quadrupole_coupling_size_MHz": 0.191, "highest_NQR_line_MHz": 0.145}, "H11": {"Vzz_1e21_V_per_m2": 2.91, "asymmetry": 0.04, "isotope": "2H", "quadrupole_coupling_size_MHz": 0.201, "highest_NQR_line_MHz": 0.153}, "H12": {"Vzz_1e21_V_per_m2": 2.6, "asymmetry": 0.04, "isotope": "2H", "quadrupole_coupling_size_MHz": 0.179, "highest_NQR_line_MHz": 0.136}, "H13": {"Vzz_1e21_V_per_m2": 2.77, "asymmetry": 0.04, "isotope": "2H", "quadrupole_coupling_size_MHz": 0.192, "highest_NQR_line_MHz": 0.146}, "H14": {"Vzz_1e21_V_per_m2": 2.8, "asymmetry": 0.03, "isotope": "2H", "quadrupole_coupling_size_MHz": 0.193, "highest_NQR_line_MHz": 0.146}, "B": {"Vzz_1e21_V_per_m2": 0.68, "asymmetry": 0.38, "Vzz_axis": "at 71° to its shortest bond (to O)", "isotope": "11B", "quadrupole_coupling_size_MHz": 0.669, "highest_NQR_line_MHz": 0.343}, "O": {"Vzz_1e21_V_per_m2": 15.9, "asymmetry": 0.75, "isotope": "17O", "quadrupole_coupling_size_MHz": 9.85, "highest_NQR_line_MHz": 2.72}, "N1": {"Vzz_1e21_V_per_m2": 5.65, "asymmetry": 0.23, "isotope": "14N", "quadrupole_coupling_size_MHz": 2.79, "highest_NQR_line_MHz": 2.25}, "N2": {"Vzz_1e21_V_per_m2": -9.33, "asymmetry": 0.02, "isotope": "14N", "quadrupole_coupling_size_MHz": 4.61, "highest_NQR_line_MHz": 3.48}, "N3": {"Vzz_1e21_V_per_m2": -9.61, "asymmetry": 0.03, "isotope": "14N", "quadrupole_coupling_size_MHz": 4.75, "highest_NQR_line_MHz": 3.6}}}, "structure": {"cell": {"a": 6.587, "b": 6.626, "c": 7.822, "alpha": 72.97, "beta": 85.67, "gamma": 70.78}, "sites": [["C", "1a", 0, 0, 0], ["C", "1a", 0.0084, 0.2219, 0.0112], ["C", "1a", 0.0915, 0.3877, 0.4157], ["C", "1a", 0.1324, 0.5367, 0.8324], ["C", "1a", 0.1723, 0.3067, 0.8942], ["C", "1a", 0.1969, 0.2969, 0.2639], ["C", "1a", 0.2566, 0.0553, 0.2906], ["C", "1a", 0.2861, 0.6232, 0.7372], ["C", "1a", 0.3664, 0.1642, 0.8535], ["C", "1a", 0.4803, 0.4809, 0.6977], ["C", "1a", 0.5182, 0.2519, 0.7546], ["C", "1a", 0.6634, 0.4512, 0.2368], ["C", "1a", 0.771, 0.0259, 0.4099], ["H", "1a", -0.0201, 0.6476, 0.8619], ["H", "1a", 0.0048, 0.5667, 0.3662], ["H", "1a", 0.1477, 0.8648, 0.0533], ["H", "1a", 0.208, 0.3602, 0.5188], ["H", "1a", 0.247, 0.946, 0.4219], ["H", "1a", 0.2546, 0.8021, 0.6954], ["H", "1a", 0.2716, 0.3938, 0.1588], ["H", "1a", 0.3711, 0.9808, 0.2022], ["H", "1a", 0.4006, -0.0151, 0.8986], ["H", "1a", 0.5997, 0.5481, 0.6219], ["H", "1a", 0.6669, 0.141, 0.721], ["H", "1a", 0.8508, 0.3488, 0.9755], ["H", "1a", 0.8637, 0.9598, 0.0728], ["H", "1a", 0.981, 0.0122, 0.8598], ["B", "1a", 0.8532, 0.2354, 0.3435], ["O", "1a", 0.9471, 0.2667, 0.4893], ["N", "1a", 0.0456, 0.2021, 0.2048], ["N", "1a", 0.529, 0.6083, 0.1599], ["N", "1a", 0.7111, 0.8738, 0.462]], "relaxed_in": "r²SCAN+rVV10", "starting_structure": "a measured one from the Crystallography Open Database"}, "ground_state": {"method": "r²SCAN+rVV10", "program": "dft", "energy_above_hull_meV_per_atom": 272, "magnetic_order": "none"}, "notes_on_the_results": {"notes": ["By Löwdin's projections, B's p orbital along the axis of Vzz holds 0.63 electrons, and the two across it 0.73 each on average. These counts move charge from anions to cations, so they compare only between sites with like neighbours, and to about 0.03 electron. In our tests an imbalance of under 0.2 electron followed the gradient poorly.", "The remaining notes are on the crystal's structure and ground state.", "Its volume ends 6% smaller than in the measured structure from which it began. The calculation leaves out thermal and zero-point expansion."]}, "run_times": {"this_property": ["r²SCAN+rVV10 single point with electric field gradients (32 atoms, 140 k-points): 15 s on 16 vCPUs (AMD EPYC).", "r²SCAN+rVV10 single point (32 atoms, 140 k-points): 25 s on 16 vCPUs (AMD EPYC).", "Together these used 11 vCPU-minutes."]}}